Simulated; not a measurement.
{"formula": "Na2ZnPtO4", "space_group": "P2/m", "property": "orbital make-up of the electronic states", "method": {"name": "r²SCAN, with Löwdin's projections of the states", "program": "our DFT code", "known_error": "In our tests on 61 crystals, our DFT code and VASP agreed within 0.05 eV on a centre and 1 point on a share nine times in ten, but another choice of orbitals often changes a share by 10 to 60% of itself, and typically moves a centre by 0.1 eV, or by 0.3 for an early metal's d and 0.7 for a metal's p."}, "notes": ["Our DFT code projects the states on free atoms' orbitals, made orthogonal by Löwdin's method, and our own script averages over energy, so counts and shares are approximate.", "A shell's centre is the mean energy of the middle 80% of its filled states, over all its element's atoms, and its marks are the means around their 10% and 90% points. Its count includes its share of the bonds, so a formally empty shell has one too.", "What a shell has below the lowest energy that is counted, as in the 2s bands of N, O and F, is left out, so its count can be short.", "In our tests against measurement (in arXiv:1505.05245 and arXiv:2007.11150), r²SCAN put the d states of Zn and Cd 1.6 to 3.2 eV too high.", "Energies are from the valence-band top, and states are counted down to −12 eV, or −17 for Zn 3d. A shell may have gaps between its marks, so its centre is a mean and needn't be a level. Weight in a distant band can pull a mark far out, and the centre too.", "The shares of the highest filled and the lowest empty state are means over any states that are degenerate with them. Those within 0.3 eV can differ, since a flatter band nearby can outweigh that state.", "The rest of the states lies in shells that aren't named, such as most elements' outer s, or in no orbital, as between the atoms. Most metals' empty p shells aren't projected on, so their neighbours' counts and shares take in part of that weight.", "These states are calculated without spin–orbit coupling, which would split Pt 5d.", "The remaining notes are on the crystal's structure and ground state.", "The gap of an oxide of Zn, Cd, In or tetravalent Sn in r²SCAN is often half the real one."], "structure": {"cell": {"a": 5.422, "b": 3.099, "c": 5.525, "beta": 109.46}, "sites": [["Na", "1a", 0, 0, 0], ["Na", "1e", 0.5, 0.5, 0], ["Zn", "1f", 0, 0.5, 0.5], ["Pt", "1g", 0.5, 0, 0.5], ["O", "2m", 0.2448, 0, 0.7037], ["O", "2n", 0.2826, 0.5, 0.2964]], "relaxed_in": "r²SCAN", "starting_structure": "a calculated one, made by putting other elements into a structure from the Materials Project or the Crystallography Open Database and relaxing it with the learned potential PET-OMat"}, "values": {"filled_shells": {"Zn 3d": {"electrons_per_atom": 9.9, "centre_eV": -4.99, "lower_mark_eV": -6.0, "upper_mark_eV": -3.0}, "Pt 5d": {"electrons_per_atom": 7.7, "centre_eV": -4.26, "lower_mark_eV": -7.2, "upper_mark_eV": -1.1}, "O 2p": {"electrons_per_atom": 5.1, "centre_eV": -3.75, "lower_mark_eV": -6.8, "upper_mark_eV": -1.1}}, "shares_within_0.3_eV_of_the_valence_band_top_percent": {"O 2p": 73, "Pt 5d": 15, "Zn 3d": 11, "the rest": 2}, "shares_within_0.3_eV_of_the_conduction_band_bottom_percent": {"Pt 5d": 50, "O 2p": 34, "the rest": 16}, "shares_of_the_highest_filled_state_percent": {"O 2p": 73, "Pt 5d": 14, "Zn 3d": 11, "the rest": 1}, "shares_of_the_lowest_empty_state_percent": {"Pt 5d": 45, "O 2p": 23, "the rest": 32}}, "ground_state": {"method": "r²SCAN", "program": "our DFT code", "energy_above_hull_meV_per_atom": 19, "magnetic_order": "none"}, "run_times": {"this_property": ["Our DFT code, r²SCAN single point with density of states (8 atoms, 200 k-points, 2,178-point k-mesh for the density of states): 12 s on 16 vCPUs (Intel Xeon)."]}}